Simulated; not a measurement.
{"formula": "Co3Ni7", "space_group": "C2/m", "property": "orbital make-up of the electronic states", "method": {"name": "r²SCAN, with Löwdin's projections of the states", "program": "our DFT code", "known_error": "In our tests on 61 crystals, our DFT code and VASP agreed within 0.05 eV on a centre and 1 point on a share nine times in ten, but another choice of orbitals often changes a share by 10 to 60% of itself, and typically moves a centre by 0.1 eV, or by 0.3 for an early metal's d and 0.7 for a metal's p."}, "notes": ["Our DFT code projects the states on free atoms' orbitals, made orthogonal by Löwdin's method, and our own script averages over energy, so counts and shares are approximate.", "A shell's centre is the mean energy of the middle 80% of its filled states, over all its element's atoms, and its marks are the means around their 10% and 90% points. Its count includes its share of the bonds, so a formally empty shell has one too.", "Energies are from the Fermi level, and states are counted down to −12 eV. A shell may have gaps between its marks, so its centre is a mean and needn't be a level. Weight in a distant band can pull a mark far out, and the centre too.", "Densities of states are of both spins, and are converged to about 5%, except beside narrow peaks and in dips. Those at the Fermi level are averaged over about 0.1 eV, so beside a steep edge they take in its tail.", "The rest of the states lies in shells that aren't named, such as most elements' outer s, or in no orbital, as between the atoms. Most metals' empty p shells aren't projected on, so their neighbours' counts and shares take in part of that weight.", "The remaining notes are on the crystal's structure and ground state.", "r²SCAN puts the magnetic metals Cr, Fe and Co too low in energy beside many of their compounds, so one that has been made can seem unstable, most of all where that element is among its competing phases.", "r²SCAN can give a metal moments that are too large, or that the real one lacks, and can choose the wrong order."], "values": {"filled_shells": {"Co 3d": {"electrons_per_atom": 7.7, "centre_eV": -3.05, "lower_mark_eV": -5.1, "upper_mark_eV": -0.9}, "Ni 3d": {"electrons_per_atom": 8.8, "centre_eV": -2.47, "lower_mark_eV": -4.5, "upper_mark_eV": -0.9}}, "states_at_the_fermi_level_per_eV_per_atom": 0.89, "mean_states_per_eV_per_atom_in_ranges_from_the_fermi_level": {"−1.5 to 0 eV": 1.42, "−0.3 to 0 eV": 0.79, "0 to 0.3 eV": 1.06, "0 to 1.5 eV": 0.87}, "shares_at_the_fermi_level_percent": {"Ni 3d": 55, "Co 3d": 35, "the rest": 10}, "states_at_the_fermi_level_per_eV_per_atom_of_its_element": {"Co 3d": 1.04, "Ni 3d": 0.7}}, "structure": {"cell": {"a": 12.503, "b": 3.484, "c": 4.932, "beta": 99.43}, "sites": [["Co", "2a", 0, 0, 0], ["Co", "4i", 0.2034, 0, 0.5995], ["Ni", "2c", 0, 0, 0.5], ["Ni", "4i", 0.1989, 0, 0.0984], ["Ni", "4i", 0.4002, 0, 0.7001], ["Ni", "4i", 0.401, 0, 0.2025]], "relaxed_in": "r²SCAN", "starting_structure": "a calculated one from the Alexandria database"}, "ground_state": {"method": "r²SCAN", "program": "our DFT code", "energy_above_hull_meV_per_atom": 18, "magnetic_order": "ferromagnetic"}, "notes_on_the_results": {"notes": ["Within 1.5 eV of the Fermi level the density of states, per eV and atom and averaged over about 0.1 eV, is highest (3.21) at −1.40 eV. Within 1.5 eV of the Fermi level it is lowest (0.31) at +1.45 eV."]}, "run_times": {"this_property": ["Our DFT code, r²SCAN single point with density of states (10 atoms, 847 k-points, 5,600-point k-mesh for the density of states, spin-polarised): 4.8 min on 16 vCPUs (AMD EPYC)."]}}